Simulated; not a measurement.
{"formula": "Tl3CdNi2F9", "space_group": "P-3m1", "property": "relaxed structure and formation energy", "method": {"name": "r²SCAN+U (U = 2.4 eV on Ni)", "program": "our DFT code", "known_error": "On oxides and halides with a U in our tests, it missed measured formation enthalpies by 0.03 eV per atom and volumes by 1% on average. Its competing phases and elements may have used any of our builds. Put on one zero, their energies agreed within 0.13 meV per atom in nine of ten, but about one magnetic run in fifty ended in another state."}, "notes": ["A learned potential took the relaxation's first steps, and DFT finished it. No distortion of lower symmetry was looked for, except any that an order of spins or orbitals brings, so the crystal may be unstable against one.", "The values with spin–orbit coupling rest on a further run, with no atom moved and the spins started along c. All the others leave it out. In our tests on six compounds, our DFT code and VASP differed by 0.01 eV per atom on average in the coupling's effect on the formation energy.", "The hull is built from a list of measured and predicted phases of these elements, in the same method. Most of those were relaxed by a learned potential and then loosely by DFT, which in a few left the potential's cell as it was.", "The energies of the metals with a U, and of O₂, F₂ and Cl₂, each have a shift that is fitted to measured formation enthalpies.", "In our tests on fluorides of Cr and Co, the method favoured the metal's higher valence by about 0.2 eV per metal atom, which bears on the energy above the hull.", "A label such as Tl1 counts that element's sites, in the structure's order.", "The formation energy is relative to hcp Tl, hcp Cd, Ni's fitted energy and F₂'s fitted energy.", "Our list of phases has no other structure of this formula, so none was compared.", "In our tests on five chlorides and bromides, the gap in r²SCAN with a U was up to 1.5 eV too narrow. We have tested no fluoride, whose gap may be several eV too narrow.", "r²SCAN+U can choose the wrong magnetic order, or give one to a crystal that really has none."], "structure": {"cell": {"a": 5.909, "c": 7.281}, "sites": [["Tl", "1a", 0, 0, 0], ["Tl", "2d", "1/3", "2/3", 0.3276], ["Cd", "1b", 0, 0, 0.5], ["Ni", "2d", "1/3", "2/3", 0.8439], ["F", "3e", 0.5, 0, 0], ["F", "6i", 0.1747, 0.8253, 0.6815]], "relaxed_in": "r²SCAN+U (U = 2.4 eV on Ni)", "before_relaxation": {"source": "a calculated one from the Alexandria database", "space_group": "P-3m1", "cell": {"a": 5.998, "c": 7.403}, "sites": [["Tl", "1a", 0, 0, 0], ["Tl", "2d", "1/3", "2/3", 0.327], ["Cd", "1b", 0, 0, 0.5], ["Ni", "2d", "1/3", "2/3", 0.8432], ["F", "3e", 0.5, 0, 0], ["F", "6i", 0.1746, 0.8254, 0.6825]]}}, "values": {"formation_energy_eV_per_atom": -2.214, "energy_above_hull_meV_per_atom": 0, "band_gap_eV": 3.86, "gap_is_direct": false, "least_direct_gap_eV": 3.99, "density_g_per_cm3": 7.65, "volume_Å3_per_atom": 14.68, "magnetic_order": "antiferromagnetic", "kind_of_order_is_decided_in_this_method": true, "net_moment_μB_per_formula_unit": 0.0, "formation_energy_with_spin_orbit_eV_per_atom": -2.173, "band_gap_with_spin_orbit_eV": 3.77, "dimensions_of_bonding": 3, "is_polar": false, "nearest_neighbours_Å": {"Ni–F": 2.01, "Cd–F": 2.22, "Tl–F": 2.93}, "neighbours": {"Tl1": "12 F (6 at 2.93 and 6 at 2.95 Å) [TlF₁₂ cuboctahedron]", "Tl2": "12 F (3 at 2.93, 6 at 2.96 and 3 at 3.05 Å) [TlF₁₂ cuboctahedron]", "Cd": "6 F at 2.22 Å [CdF₆ octahedron]", "Ni": "6 F (3 at 2.01 and 3 at 2.05 Å) [NiF₆ octahedron]", "F1": "2 Ni at 2.05 Å (180° apart) and 4 Tl (2 at 2.93 and 2 at 2.95 Å)", "F2": "1 Ni at 2.01 Å, 1 Cd at 2.22 Å (Ni–F–Cd 180°) and 4 Tl (1 at 2.93, 2 at 2.96 and 1 at 3.05 Å)"}, "shortest_distances_of_other_pairs_Å": {"Tl–Ni": 3.52, "Tl–Cd": 3.64}, "lowest_mixture_of_other_formulas": [{"formula": "Tl2NiF4", "space_group": "I4/mmm", "share_of_atoms": 0.467, "formation_energy_eV_per_atom": -2.107, "structure_is_from": "the Materials Project"}, {"formula": "TlNiF3", "space_group": "Pm-3m", "share_of_atoms": 0.333, "formation_energy_eV_per_atom": -2.176, "structure_is_from": "the Materials Project"}, {"formula": "CdF2", "space_group": "Fm-3m", "share_of_atoms": 0.2, "formation_energy_eV_per_atom": -2.509, "structure_is_from": "the Materials Project"}], "energy_above_that_mixture_meV_per_atom": -3}, "notes_on_the_results": {"notes": ["Through its 12 F, Tl1 shares faces with 6 Tl, 2 Cd and 6 Ni, and corners with 12 Tl. Through its 12 F, Tl2 shares faces with 6 Tl, 3 Cd and 5 Ni, and corners with 12 Tl. Through its 6 F, Cd shares faces with 8 Tl, and corners with 6 Ni. Through its 6 F, Ni shares faces with 8 Tl, and corners with 3 Cd and 3 Ni (Ni–F–Ni 180°).", "Occupations of the d shells' natural orbitals, out of 1 for each spin, with U = 2.4 eV on Ni: Ni, majority 1.00 × 3, 0.99 × 2 and minority 1.00 × 3, 0.10 × 2.", "The band gap is indirect, from M to L. The least direct gap lies at L."]}, "run_times": {"relaxation_and_ground_state": ["The learned potential PET-OMat, first guess at the structure, which DFT may not use (15 atoms): 8 s on 4 vCPUs (Intel Xeon).", "Our DFT code, r²SCAN+U single point, 6 runs: from 7 s (15 atoms, 4×4×4 k-mesh, spin-polarised, light settings) to 15 s (15 atoms, 48 k-points, spin-polarised) on 4 vCPUs, summing to 67 s.", "Our DFT code, r²SCAN+U single point, 4 runs (30 atoms, 32 k-points, spin-polarised, light settings): 11 to 21 s each on 16 vCPUs (Intel Xeon), summing to 60 s.", "Our DFT code, r²SCAN+U relaxation, 3 runs (15 atoms, spin-polarised): from 10 s (48 k-points, 6 steps) to 34 s (240 k-points, 5 steps) on 16 vCPUs (Intel Xeon), summing to 65 s.", "Our DFT code, r²SCAN+U single point with band energies, 2 runs (15 atoms, 240 k-points, spin-polarised): 24 s (bands at 17 k-points) and 41 s (bands at 39 k-points) on 16 vCPUs (Intel Xeon).", "Our DFT code, r²SCAN+U single point with band energies (15 atoms, 36 k-points, bands at 10 k-points, spin-polarised): 22 s on 4 vCPUs (Intel Xeon).", "Our DFT code, r²SCAN+U+SOC single point with band energies (15 atoms, 36 k-points, bands at 10 k-points): 16 s on 16 vCPUs (Intel Xeon).", "Together these used 61 vCPU-minutes."]}}